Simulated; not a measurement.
{"formula": "SrLaReN4", "space_group": "P2_1/m", "property": "effective masses", "method": {"name": "r²SCAN without spin–orbit coupling or phonons, as the bare bands' conductivity masses, averaged over each edge's carriers at 300 K", "program": "The DFT code and BoltzTraP2 26.3.1", "known_error": "We have no test on bands as narrow as its holes', whose masses depend strongly on the functional, and whose real carriers often hop as small polarons, while in our tests the electrons' masses of 12 semiconductors were 8% off HSE06's."}, "notes": ["A carrier's mass is the harmonic mean over directions.", "The distance to the next band is the least at one k-point, among the states within 0.1 eV of the edge.", "Coordinates of k are in the reciprocal axes of the conventional cell.", "The remaining notes are on the crystal's structure and ground state.", "The gap in r²SCAN is typically 20 to 30% too narrow, by our tests."], "caution": "Some of these results are doubtful; see the notes after them.", "structure": {"cell": {"a": 6.115, "b": 5.893, "c": 7.146, "beta": 107.37}, "sites": [["Sr", "2e", 0.2105, 0.25, 0.4273], ["La", "2e", 0.2886, 0.25, 0.9527], ["Re", "2e", 0.744, 0.25, 0.8058], ["N", "2e", 0.9204, 0.25, 0.0571], ["N", "2e", 0.9388, 0.25, 0.6576], ["N", "4f", 0.4469, 0.5069, 0.2341]], "relaxed_in": "r²SCAN", "starting_structure": "a calculated one from the Alexandria database"}, "values": {"electron_mass_mₑ": 1.3, "electron_masses_by_direction_mₑ": {"at 4° from c": 0.88, "along b": 0.93, "at 4° from the normal to the bc plane": 5.7}, "electron_density_of_states_mass_mₑ": 2.3, "effective_density_of_conduction_states_at_300_K_per_cm3": 8.7e+19, "conduction_bottom_at": "near k = (0.19, 0, −0.03)", "distance_to_the_next_conduction_band_eV": 0.26, "hole_mass_mₑ": 7.8, "hole_masses_by_direction_mₑ": {"along b": 7.0, "at 12° from c": 7.2, "at 12° from the normal to the bc plane": 9.8}, "hole_density_of_states_mass_mₑ": 9.9, "effective_density_of_valence_states_at_300_K_per_cm3": 7.9e+20, "valence_top_at": "near k = (0.48, 0.1, −0.02)", "distance_to_the_next_valence_band_eV": 0.02}, "ground_state": {"method": "r²SCAN", "program": "dft", "energy_above_hull_meV_per_atom": 0, "magnetic_order": "none"}, "notes_on_the_results": {"notes": ["A check of the slopes at some points suggests that the interpolation makes the holes about 11% too heavy."]}, "run_times": {"this_property": ["r²SCAN single point with band energies, 6 runs (14 atoms, 40 k-points): from 7 s (bands at 66 k-points) to 47 s (bands at 320 k-points) on 16 vCPUs, summing to 98 s.", "r²SCAN single point with band energies (14 atoms, 40 k-points, bands at 2 k-points): 11 s on 4 vCPUs (Intel Xeon).", "BoltzTraP2, band interpolation and Boltzmann transport (14 atoms, 7 bands, 623 irreducible k-points): 37 s on 4 vCPUs (AMD EPYC).", "Together these used 29 vCPU-minutes."]}}